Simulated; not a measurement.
{"formula": "LaAlO3", "space_group": "R-3c", "property": "the thermal expansion, the Grüneisen parameter, and the volume and bulk modulus when warm", "method": {"name": "quasi-harmonic phonons, starting from the crystal as relaxed in r²SCAN", "program": "The DFT code; the learned potential PET-MAD; the learned potential PET-OMat", "settings": {"functional": "PBEsol", "axes": false}, "run_in": "PBEsol", "by_quantity": ["bulk modulus: PBEsol, Reuss's bound at 300 K, on the crystal relaxed again in that", "Grüneisen parameter: PBEsol, quasi-harmonic to first order, at 300 K, on the crystal relaxed again in that", "heat capacity: PBEsol, quasi-harmonic to first order, at constant pressure, with the electrons' part, if any, at 300 K, on the crystal relaxed again in that", "linear thermal expansion: PBEsol, quasi-harmonic to first order, at 300 K, on the crystal relaxed again in that; a mean over directions", "mean linear thermal expansion: PBEsol, quasi-harmonic to first order, on the crystal relaxed again in that; a mean over directions"], "in_general": "Phonons at a few wavevectors are calculated with the crystal pulled and pushed, after relaxing it in the chosen functional. Grüneisen's relation gives the expansion, at the volume of 0 K. Further anharmonicity and magnetic disorder are left out. For 50 simple crystals at 300 K, PBEsol and r²SCAN were typically 5–10% off measurement, and one time in ten a quarter off (Adachi, 2009; Corruccini and Gniewek, 1961; others). The DFT code gives the forces and stresses. Our own scripts take the compliance and the phonons by finite differences, and sum over the modes. Learned potentials, on structures that they relaxed, usually guide the choice of wavevectors and swelling.", "caveats": ["Learned potentials only chose its wavevectors and screened its stability.", "This first-order formula was chosen here over the full quasi-harmonic one because it matched measured expansions better, and this crystal may have been among those compared."]}, "caution": "Some of these results are doubtful; see the notes after them.", "values": {"mean_linear_thermal_expansion_at_300_K_by_PBEsol_in_10⁻⁶/K": 8.3, "mean_linear_thermal_expansion_from_300_to_1000_K_by_PBEsol_in_10⁻⁶/K": 10.0, "mean_Grüneisen_parameter_at_300_K_by_PBEsol": 1.64, "thermal_pressure_coefficient_at_300_K_by_PBEsol_in_MPa/K": 4.74, "Reuss_bulk_modulus_at_300_K_by_PBEsol_in_GPa": "186.7 (and 195.1 at 0 K without vibrations)", "heat_capacity_at_constant_pressure_at_300_K_by_PBEsol_in_J/(K·mol_of_atoms)": 19.2, "volume_at_300_K_with_vibrations_by_PBEsol_in_Å³_per_atom": "10.93 (and 10.79 without them)", "mean_linear_thermal_expansion_at_300_K_in_the_full_quasi-harmonic_approximation_by_PBEsol_in_10⁻⁶/K": 8.7, "share_of_the_positive_part_of_the_expansion_at_300_K_that_modes_with_a_negative_Grüneisen_parameter_cancel_by_PBEsol_in_%": 1}, "structure": {"cell": {"a": 5.368, "c": 13.11}, "sites": [["La", "6a", 0, 0, 0.25], ["Al", "6b", 0, 0, 0], ["O", "18e", 0.4704, 0, 0.25]], "relaxed_in": "r²SCAN", "starting_structure": "a measured one from the Crystallography Open Database"}, "notes_on_the_results": {"notes": ["Thermal expansion, quasi-harmonic to first order, in the DFT code with PBEsol, after relaxing the crystal again in that method, to 10.79 Å³ per atom. The phonons are frozen waves at 2 special wavevectors, in supercells of up to 40 atoms, with the crystal pulled and pushed by up to 0.8%. As a check, a set that samples the zone more coarsely (2 special wavevectors, in supercells of up to 20 atoms) gives a mean coefficient of 8.2 × 10⁻⁶/K and a mean Grüneisen parameter of 1.62. Both sets were chosen by the learned potential PET-MAD, which gives 9.4 × 10⁻⁶/K for the mean coefficient, on a structure that the potential relaxed and DFT didn't.", "At 300 K the mean linear coefficient is 8.3 × 10⁻⁶/K. The mean coefficient is 3.6 at 100 K, 6.6 at 200 K, 9.3 at 400 K, 9.8 at 500 K, 10.3 at 700 K, 10.6 at 1000 K and 10.7 at 1300 K, and averages 10.0 from 300 to 1000 K. The modes and the stiffness are kept as at 0 K, so a real crystal's coefficient usually rises further when hot.", "At 300 K the coefficient is the mean Grüneisen parameter, 1.64, times the heat capacity, 2.90 J/(K cm³), over three times the bulk modulus, 189.6 GPa by Reuss's bound, all at the volume that zero-point motion gives at 0 K. The first two multiply to the thermal pressure coefficient, by which the pressure rises at fixed volume: 4.74 MPa/K. The full quasi-harmonic approximation, which lets the crystal soften as it swells and here, as a simplification, takes each frequency as a straight line in the strain, gives 8.7 × 10⁻⁶/K, and in insulators tends to overshoot.", "The lowest third of the modes, at 154 cm⁻¹ on average and with 58% of their kinetic energy on La, have a Grüneisen parameter of 1.97, and add 4.2 × 10⁻⁶/K to the mean coefficient. For the middle third (361 cm⁻¹, 68% on O) those are 1.18 and 2.1, and for the highest (577 cm⁻¹, 76% on O) 1.70 and 2.1. In the coarser set of wavevectors the parameters differ from these by up to 0.06, and the frequencies by up to 3%. Modes with a negative Grüneisen parameter cancel 1% of what the rest adds. In the coarser set that share is 1%.", "Zero-point motion changes the static crystal's volume by +0.82%, and warming to 300 K by a further +0.43%, which makes 10.93 Å³ per atom. That takes the bulk modulus from the static crystal's 195.1 GPa to 186.7. The heat capacity at 300 K is 19.0 J/(K·mol of atoms) at constant volume, and 19.2 at constant pressure.", "The calculated modes' frequencies follow, in cm⁻¹ at the volume of 0 K, with each one's Grüneisen parameter under an even pressure in brackets. At q = (0, 1/2, 1/4), which stands for 75.0% of the zone: 94 (3.24), 95 (2.61), 110 (1.65), 125 (1.83), 132 (2.70), 136 (1.86), 193 (1.42), 227 (1.66), 239 (2.28), 254 (1.89), 280 (0.96), 283 (0.68), 304 (1.34), 341 (1.42), 362 (1.77), 382 (1.13), 394 (0.98), 404 (1.04), 411 (1.20), 434 (1.18), 455 (1.14), 497 (1.54), 505 (2.18), 549 (0.83), 567 (1.98), 590 (2.49), 595 (1.12), 611 (2.32), 703 (1.78), 721 (1.70). At q = (0, 0, 3/4), which stands for 25.0% of the zone: 2 × 72 (1.72), 124 (1.75), 126 (2.84), 2 × 127 (2.72), 2 × 161 (0.68), 2 × 196 (2.02), 221 (−1.83), 273 (1.81), 2 × 322 (1.24), 330 (−0.12), 2 × 424 (1.14), 427 (1.47), 2 × 435 (1.15), 2 × 476 (1.00), 2 × 498 (2.84), 500 (1.06), 551 (1.04), 2 × 620 (2.19), 714 (1.87), 741 (1.66). Here q is in the reciprocal axes of the conventional cell.", "In DFT the crystal is stable at the wavevectors that were calculated, near the volume that zero-point motion gives it. It is stable throughout the zone in the learned potential PET-MAD, on a structure that the potential relaxed and DFT didn't. But in the learned potential PET-OMat, which relaxes the structure in place of DFT, the crystal has an imaginary mode of 29i cm⁻¹ at rest or under a slight strain. None of the distortions that DFT tried, frozen in with nothing relaxed, lowers its energy noticeably. If it has a very soft mode after all, DFT's wavevectors miss what that adds. Left out are defects, melting and other changes of phase, and any anharmonicity beyond the modes' shift with strain."], "on_the_method": {"caveats": ["In DFT the crystal is stable at the wavevectors that were calculated, near the volume that zero-point motion gives it. It is stable throughout the zone in the learned potential PET-MAD, on a structure that the potential relaxed and DFT didn't. But in the learned potential PET-OMat, which relaxes the structure in place of DFT, the crystal has an imaginary mode of 29i cm⁻¹ at rest or under a slight strain."]}}, "run_times": {"this_calculation": ["PBEsol single point, 60 runs: from 3 s (10 atoms, 108 k-points) to 23 s (40 atoms, 24 k-points) on 4 vCPUs (AMD EPYC), summing to 12 min.", "PBEsol single point, 6 runs (40 atoms, 30 k-points): 8 to 14 s each on 16 vCPUs, summing to 59 s.", "PBEsol relaxation (10 atoms, 108 k-points, 5 steps): 3 s on 4 vCPUs (AMD EPYC).", "The learned potential PET-MAD, relaxation, and quasi-harmonic phonons in supercells (10-atom unit cell): 66 s on 4 vCPUs (AMD EPYC).", "The learned potential PET-OMat, relaxation, and quasi-harmonic phonons in supercells (10-atom unit cell): 38 s on 4 vCPUs (AMD EPYC).", "The learned potential PET-MAD, search for soft phonons and shears in small supercells, with nothing relaxed (10-atom unit cell, 4 irreducible q-points): 30 s on 4 vCPUs (AMD EPYC).", "The learned potential PET-OMat, search for soft phonons and shears in small supercells, with nothing relaxed (10-atom unit cell, 4 irreducible q-points): 20 s on 4 vCPUs (AMD EPYC).", "Together these used 72 vCPU-minutes."]}}